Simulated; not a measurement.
{"formula": "Nd3Pt7Sb4", "space_group": "C2/m", "property": "surface energy and work function", "of": {"face": "(1 0 0)", "termination": "NdPtSb, with Sb at 0.44 Å beneath it as cut"}, "method": {"name": "r²SCAN on a slab", "program": "our DFT code", "known_error": "In our r²SCAN tests, work functions were 0.2 eV too low on average and up to 0.7 (37 faces of 16 crystals), and five elements' mean surface energies within 21% of measurement; compounds' are untested."}, "notes": ["The surface stress is rough: in our test on one face of a metal, it went from 0.8 to 1.9 N/m with the mesh and the thickness.", "The slab is bare and stoichiometric. A learned potential (PET-OMat) chose its cut and starting positions, from which r²SCAN relaxed it. A reconstruction may have been missed, and no other thickness was tried.", "The values leave out spin–orbit coupling.", "The remaining notes are on the crystal's structure and ground state.", "Nd is calculated as trivalent, with its 4f electrons held in the core, so their moment and levels are left out. Its PAW file is pslibrary's, regenerated with an added f projector that was set by agreement with VASP.", "The ground state's values with spin–orbit coupling are our DFT code's without it, plus the changes that VASP finds in r²SCAN, since our DFT code can't add it with our PAW files that hold 4f electrons in the core."], "values": {"surface_energy_J_per_m2": 0.69, "work_function_eV": 3.88, "tensile_surface_stress_averaged_over_directions_N_per_m": 1.8, "outer_atoms_move_out_from_slab_middle_A": {"Pt": -0.45, "Sb": 0.34, "Nd": -0.1}}, "structure": {"cell": {"a": 16.662, "b": 4.308, "c": 10.453, "beta": 128.74}, "sites": [["Nd", "2a", 0, 0, 0], ["Nd", "4i", 0.3285, 0, 0.3162], ["Pt", "2c", 0, 0, 0.5], ["Pt", "4i", 0.1233, 0, 0.8466], ["Pt", "4i", 0.3288, 0, 0.7264], ["Pt", "4i", 0.4848, 0, 0.6798], ["Sb", "4i", 0.1379, 0, 0.4075], ["Sb", "4i", 0.3278, 0, 0.9736]], "relaxed_in": "r²SCAN", "starting_structure": "a measured one from the Crystallography Open Database", "slab": {"atoms": 28, "thickness_A": 13.0, "surface_cell": {"a": 4.31, "b": 10.45, "gamma": 90.0}}}, "ground_state": {"method": "r²SCAN", "program": "our DFT code", "energy_above_hull_meV_per_atom": 19, "magnetic_order_without_4f_moments": "none"}, "notes_on_the_results": {"notes": ["The cut breaks 8.9 Nd–Pt (3.20 Å), 8.9 Nd–Sb (3.28 Å) and 8.9 Pt–Sb (2.78 to 2.82 Å) bonds per nm², for the two new faces together."]}, "run_times": {"this_property": ["The learned potential PET-OMat, first guess at the structure, which DFT may not use (14 atoms): 10 s on 4 vCPUs (AMD EPYC).", "The learned potential PET-OMat, screening and relaxations of candidate slabs, 3 runs (at most 112 atoms): from 37 s (1 face) to 8.2 min (15 faces) on 16 vCPUs, summing to 9.9 min.", "Our DFT code, r²SCAN relaxation in a fixed cell, 4 runs (cell with vacuum): from 59 s (28 atoms, 36 k-points, 6 steps) to 7.2 min (56 atoms, 25 k-points, 6 steps) on 16 vCPUs (Intel Xeon), summing to 16 min.", "Our DFT code, r²SCAN single point, 8 runs: from 96 s (28 atoms, 78 k-points, cell with vacuum) to 11 min (56 atoms, 49 k-points, cell with vacuum) on 16 vCPUs (Intel Xeon), summing to 32 min.", "Together these used 15 vCPU-hours.", "These runs were for 4 cuts of its faces together."]}}